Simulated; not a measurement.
{"formula": "Cs8I4Br3", "space_group": "C2/m", "property": "a calculation that gave no result", "of": {"calculation": "a fit to the energies of spin orders", "settings": {"transition": "Curie"}}, "method": {"name": "a fit to the energies of spin orders, for the crystal as relaxed in r²SCAN+rVV10", "program": "The DFT code for the ground state"}, "notes": ["The remaining notes are on the crystal's structure and ground state.", "r²SCAN+rVV10 can choose the wrong magnetic order, or give one to a crystal that really has none."], "caution": "The crystal's structure or ground state is in some doubt; see the notes after the results.", "structure": {"cell": {"a": 14.968, "b": 14.963, "c": 10.598, "beta": 135.09}, "sites": [["Cs", "4g", 0, 0.2549, 0], ["Cs", "4h", 0, 0.244, 0.5], ["Cs", "4i", 0.2487, 0, 0.509], ["Cs", "4i", 0.2486, 0, 0.9873], ["I", "2a", 0, 0, 0], ["I", "2d", 0, 0.5, 0.5], ["I", "4e", 0.25, 0.25, 0], ["Br", "2c", 0, 0, 0.5], ["Br", "4f", 0.25, 0.25, 0.5]], "relaxed_in": "r²SCAN+rVV10", "starting_structure": "a calculated one from the Alexandria database"}, "ground_state": {"method": "r²SCAN+rVV10", "program": "dft", "energy_above_hull_meV_per_atom": 62, "magnetic_order": "ferromagnetic", "kind_of_order_is_decided_in_this_method": false}, "notes_on_the_results": {"notes": ["The calculation in r²SCAN+rVV10 gave no ordering temperature. The couplings were to be fitted to the energies of collinear orders. 13 runs were made, in cells of up to 30 atoms, of which 9 are left out, for moments that changed their sizes or directions. The k-meshes have 16 to 27 points. That leaves too few to fix the couplings, so there are no values. Spins that turn over or change size with their order don't follow a Heisenberg model.", "The remaining notes are on the crystal's structure and ground state.", "The magnetic order is undecided, since a rougher run with opposed spins, which are slight within the atomic spheres, ended near or below parallel spins and wasn't followed up.", "In r²SCAN+rVV10, a gap as narrow as this crystal's is often half the real one, or less."]}, "run_times": {"this_calculation": ["r²SCAN+rVV10 single point, 13 runs (spin-polarised): from 11 s to 70 s (both of those: 15 atoms, 3×3×3 k-mesh) on 16 vCPUs (Intel Xeon), summing to 5.9 min."]}}